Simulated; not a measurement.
{"formula": "Nb5VSn2", "space_group": "P-4m2", "property": "plasma frequency and Fermi velocity", "method": {"name": "r²SCAN", "program": "The DFT code and BoltzTraP2 26.3.1", "known_error": "In our tests on 28 metals, its plasma frequencies missed the measured ones by 13% in the median and were mostly too high, most of all in the magnets Fe and FeSn, at 1.7 and 2.6 times the measured."}, "notes": ["BoltzTraP2 interpolated the bands from 1188 irreducible k-points. The sums over the Fermi surface are at 300 K, without spin–orbit coupling. The plasma frequency is Drude's, unscreened. All electrons are taken to have one mean free path λ, which isn't calculated. Correlations that make electrons heavier are left out.", "These are the figures of the magnetic order that is given, and can change much with that order.", "The remaining notes are on the crystal's structure and ground state.", "r²SCAN can give a metal moments that are too large, or that the real one lacks, and can choose the wrong order."], "structure": {"cell": {"a": 5.251, "c": 5.297}, "sites": [["Nb", "1a", 0, 0, 0], ["Nb", "4k", 0.2478, 0.5, 0.2421], ["V", "1d", 0, 0, 0.5], ["Sn", "2g", 0, 0.5, 0.7424]], "relaxed_in": "r²SCAN", "starting_structure": "a calculated one from the Open Quantum Materials Database"}, "values": {"plasma_frequency_eV": 2.04, "rms_fermi_velocity_1e5_m_per_s": 1.77, "resistivity_times_mean_free_path_1e-16_ohm_m2": 24.0, "lowest_plasma_frequency_eV": 2.02, "highest_plasma_frequency_eV": 2.06, "resistivity_times_mean_free_path_along_best_axis_1e-16_ohm_m2": 24.0, "resistivity_times_mean_free_path_along_worst_axis_1e-16_ohm_m2": 24.0}, "ground_state": {"method": "r²SCAN", "program": "dft", "energy_above_hull_meV_per_atom": 17, "magnetic_order": "antiferromagnetic"}, "notes_on_the_results": {"notes": ["The plasma frequency is 2.02 eV in the ab plane and 2.06 along c, with a root mean square of 2.04. On their own k-mesh, these sums have 0.93 states per eV and atom at the Fermi level."]}, "run_times": {"this_property": ["r²SCAN single point with band energies, 11 runs (16 atoms, 300 k-points, spin-polarised): from 46 s (bands at 36 k-points) to 2.9 min (bands at 320 k-points) on 16 vCPUs (AMD EPYC), summing to 20 min.", "BoltzTraP2, band interpolation and Boltzmann transport, 5 runs (16 atoms, 30 bands): from 5 s (36 irreducible k-points) to 28 s (1,188 irreducible k-points) on 4 vCPUs (AMD EPYC), summing to 54 s.", "Together these used 5.5 vCPU-hours."]}}